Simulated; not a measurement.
{"formula": "AlP", "space_group": "F-43m", "property": "spin–orbit splittings at the band edges", "method": {"name": "r²SCAN with spin–orbit coupling", "program": "dft", "known_error": "In our tests on 11 semiconductors with no atom heavier than tellurium, r²SCAN's split-off energies were typically 5% under the measured ones (in Carrier and Wei, arXiv:cond-mat/0403409), while its gaps are usually too narrow, and its spin splittings have had only one test against measurement (Sakano et al., arXiv:1205.3005)."}, "notes": ["The bands, and so the gap, were made self-consistent with spin–orbit coupling, with no atom moved.", "The remaining notes are on the crystal's structure and ground state.", "The gap in r²SCAN is typically 20 to 30% too narrow, by our tests."], "structure": {"cell": {"a": 5.479}, "sites": [["Al", "4a", 0, 0, 0], ["P", "4c", 0.25, 0.25, 0.25]], "relaxed_in": "r²SCAN", "starting_structure": "a measured one from the Crystallography Open Database"}, "values": {"r²SCAN_gap_without_the_coupling_eV": 1.93, "r²SCAN_gap_with_the_coupling_eV": 1.91, "valence_top_at": "Γ", "conduction_bottom_at": "X", "valence_split_off_energy_eV": 0.058, "valence_spin_splitting_meV": 0, "conduction_spin_splitting_meV": 0, "conduction_spin_splitting_coefficient_α_eV_Å": "under 0.05"}, "measured": ["The measured band gap is 2.5 eV, an indirect gap, at an unstated temperature, taken here to be of the form with space group F-43m (quoted by Ahmed et al., RSC Advances, 2026).", "A measured gap includes the effects of vibrations and of spin–orbit coupling, which usually narrow it, and an optical one is lower again by the exciton's binding. Where the gap is indirect, a value that isn't said to be direct or indirect may be the lowest direct gap.", "Measured: band gap 2.43 eV.", "Measured: band gap 2.41 eV (zincblende, 298 K, indirect).", "Measured: band gap 2.45 eV (300 K)."], "ground_state": {"method": "r²SCAN", "program": "dft", "energy_above_hull_meV_per_atom": 0, "magnetic_order": "none"}, "notes_on_the_results": {"notes": ["Without the coupling, the valence edge at Γ is a threefold level. With it, the edge there is fourfold, counting spins, and a twofold level lies 58 meV lower, which is the split-off energy.", "Without the coupling, the conduction edge isn't a threefold level that lies clear of the other bands, so it gets no split-off energy.", "Spins at the valence edge: the band's two branches lie within 1 meV of each other. At Γ the level is fourfold, or nearly, so no one Rashba coefficient describes it.", "Spins at the conduction edge: the band's two branches lie within 1 meV of each other. Near X they have no splitting that is linear in k, or one with a coefficient under 0.05 eV Å."]}, "run_times": {"this_property": ["r²SCAN+SOC single point with band energies (2 atoms, 6×6×6 k-mesh, with a search for the band edges): 10 s on 4 vCPUs (Intel Xeon)."]}}